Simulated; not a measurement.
{"fragment": "Al(CH3)2", "formula": "AlC2H6", "covered_by": "F*, 14 in the cell, or 13.0 a nm²", "face": "RuAl(100)", "about": "Part of a network of reactions for the thermal atomic layer deposition of RuAl on itself. The slab was cut from the crystal at rev-vdW-DF2's lattice (a = 2.993 Å), and is 8.8 Å thick, with its lowest 57% of atoms held and Al outermost. In rev-vdW-DF2 it had the lowest surface energy of 8 endings of 5 low-index faces that aren't polar, each in its smallest cell, at chemical potentials midway between those of the film's equilibria with its two neighbouring solids. In rev-vdW-DF2's tests of this slab with Cl, CO and an adatom, a finer k-mesh than the energies' moved an energy of adsorption by up to 0.02 eV (0.9%), a wider cell (where the site was the same) by 0.02 eV (0.9%), and more held layers by 0.02 eV (1.2%), where the percentages are of those energies' mean size.", "method": "Plane-wave PAW DFT in our DFT code. rev-vdW-DF2 made the structures and vibrations, from starts that learned potentials proposed, and r²SCAN+rVV10, optB88-vdW and RPBE are single points on those structures. optB88-vdW is close kin to rev-vdW-DF2, so their agreement shows little. RPBE has no dispersion, so it binds large fragments too weakly, to the slab and to each other. A star marks what is adsorbed. Energies are electronic, with no zero-point energy unless they say so. PET-MAD ran with D3 dispersion. The slab is Al48Ru36, with its lowest 48 atoms held, in a cell of 1.07 nm² by 27.5 Å, with a dipole correction. Its k-mesh is 2×2 shifted for structures and 3×3 for energies, which are extrapolated from a Gaussian smearing of 0.2 eV. Each energy had a search for lower electronic states. rev-vdW-DF2's also tested for a magnet, and the other methods have spin only where it found one. In a bond or a structure the slab's atoms are marked (s) and the layer's (l), and z is from the slab's highest atom under the layer alone. Atoms count as bonded within 1.22 times the sum of their covalent radii plus 0.1 Å, and hollows of different stacking aren't told apart. Wavenumbers are with the slab held still, so by the reduced mass the stretch of a bond to one of its atoms is too low, by up to about half where that atom is much the lighter. The layer is held still too, so the stretch of a heavy atom's bond to one of its light atoms can be several times too low. The layer's copies are spectators, and whatever the equation names is added to them. Every structure has that same count, which stay whole on the slab but are arranged anew, and its energy is taken against the layer alone, as its own search arranged it, which needn't be the lowest way. What is added can squeeze the spectators into the rest of a small cell, which can cost more than on a wide face at this coverage. Only a metal atom that is added, bare or in a complex, may bond to spectators, and not if one of its ligands is their like. Any other bond to one counts as another species, and so as another step. Whether such a layer would form, or last at a process's temperature, isn't tested here.", "the_layer_alone_in_rev-vdW-DF2": {"copies_by_their_bonds": {"F to 2 Al": 10, "F to 1 Al": 4}, "it_rebuilds_the_face": "It moves atoms of the slab by up to about 1.0 Å."}, "known_errors": ["Against 9 binding energies of H, O and small molecules on Ru, Rh and Ir, derived from measurements, the mean absolute error was 0.33 eV (29% of the mean size) in rev-vdW-DF2, 0.49 (43%) in r²SCAN+rVV10, 0.33 (29%) in optB88-vdW and 0.29 (25%) in RPBE. In rev-vdW-DF2, all of them were too strong. RPBE's error is mostly that of NH₃ and two alkanes, which it binds too weakly or not at all. In rev-vdW-DF2, 7 differences between them of over 0.2 eV (0.61 on average) were 25% off, and 100% had the right sign. So rev-vdW-DF2 missed our pass mark (0.2 eV and 25%, with differences under 50% off and 85% right in sign). Trends between faces are barely tested. No measured case had a halogen, a precursor or a large ligand, or was on Mo or a compound.", "In all 26 whole reactions that were checked against tabulated enthalpies (of metal halides, carbonyls and RuO₄), all four methods put the way from the gaseous precursor to the film too far uphill, by a mean 1.6 to 1.9 eV a molecule (47% to 57% of the mean size). Their spread doesn't show this error, and how it's shared among the steps is unknown.", "That check is of clean faces. Among spectators only two values were checked, water's binding among O on Ru and CO's barrier to burning among O on Rh (with 0.44 of a layer, against the measured 0.5), and the mean absolute error was 0.18 eV (20% of the mean size) in rev-vdW-DF2, 0.33 (37%) in r²SCAN+rVV10, 0.18 (21%) in optB88-vdW and 0.27 (30%) in RPBE. These are too few for a pass.", "A lower arrangement may exist. A fragment that is no step's reactant has seldom had such a start.", "Of 161 random states and tops on covered faces, a search twice as long from another seed found one lower by over 0.1 eV for 29 (18%), by 1.12 eV at most, and only a higher one for 25. It found one for 1 of the 2 that had none.", "In 14 random cases with no spin in the narrower cells, VASP's r²SCAN+rVV10 gave the saddles' heights over their two ends within 0.008 eV of this program's on average (1.0% of their mean size), and 0.04 eV at worst."], "search": "The learned potential PET-MAD relaxed 124 starts, and then 96 changes to the lowest. Some were set aside, as it broke up (4 starts). Another learned potential relaxed the lowest again. DFT relaxed 4 of the proposed structures.", "reaction": "Al(solid) + 2 CH4(g) → Al(CH3)2* + H2(g)", "its_energy_eV": {"covered": {"rev-vdW-DF2": -1.09, "r²SCAN+rVV10": -1.13, "optB88-vdW": -1.33, "RPBE": -0.4, "range": "0.93 eV, 94% of their mean size (0.24 eV without RPBE)", "signs": "agree"}, "clean": {"rev-vdW-DF2": 0.85, "r²SCAN+rVV10": 0.88, "optB88-vdW": 0.69, "RPBE": 1.46}}, "rise_from_the_clean_face_eV": {"rev-vdW-DF2": -1.93, "r²SCAN+rVV10": -2.02, "optB88-vdW": -2.02, "RPBE": -1.86, "range": "0.16 eV, 8% of their mean size (0.09 eV without RPBE)", "signs": "agree"}, "in_rev-vdW-DF2": {"bonded": "no bond to the slab; Al to a spectator's F (×2)", "bonded_on_the_clean_face": "Al to 4 Al and 1 Ru; C to 1 Al", "bonds_to_the_slab_Å": "none, and the nearest contact is 3.50 Å", "own_bonds_Å": {"Al1–C2": 1.94, "C2–H3": 1.1, "C2–H4": 1.1, "C2–H5": 1.1, "Al1–C6": 1.94, "C6–H7": 1.1, "C6–H8": 1.1, "C6–H9": 1.1}, "bader_charge_e": 0.95, "bader_charges_e": {"Al1": 2.37, "C2": -0.74, "H3": -0.0, "H4": 0.01, "H5": 0.01, "C6": -0.74, "H7": -0.0, "H8": 0.01, "H9": 0.01}, "work_function_eV": {"the_layer_alone": 6.66, "with_it": 5.92}, "wavenumbers_cm-1": "78 96 105 138 144 188 192 263 285 587 590 627 693 720 730 1206 1209 1400 1406 1410 1411 2941 2943 3010 3012 3017 3017", "to_the_nearest_spectators_Å": ["Al1–F(l) 1.89", "Al1–F(l) 1.89", "H9–F(l) 3.01"], "structure_Å": "Al1 0.00 0.00 2.29; C2 -0.94 -1.43 3.21; H3 -0.84 -1.29 4.30; H4 -2.02 -1.45 2.99; H5 -0.55 -2.43 2.97; C6 0.95 1.43 3.21; H7 0.85 1.28 4.29; H8 2.02 1.45 2.98; H9 0.56 2.43 2.97; F(l) 1.10 -0.73 0.95; F(l) -1.10 0.73 0.95; F(l) -0.57 3.97 0.64"}, "notes": ["Al(CH3)2* is bound differently on the clean face (Al to 4 Al and 1 Ru; C to 1 Al), so the two faces' values are of unlike states."], "notes_on_the_results": {"doubts": ["Al(CH3)2*, with the layer, moves an atom of the slab by about 0.92 Å, so it doesn't simply lie on the face as that was cut."]}, "run_times": ["a search for a fragment's layers with the learned potential PET-MAD (109 atoms): 2,915 s on 16 vCPUs (AMD EPYC).", "anneals by molecular dynamics, and relaxations with a learned potential, and not DFT (98 atoms): 119 s on one shared H100.", "relaxations with a learned potential, and not DFT, 2 runs (98 to 107 atoms): 1 to 2 s each on one shared H100.", "rev-vdW-DF2 relaxation of a slab in our DFT code, 8 runs (98 to 107 atoms): 76 to 174 s each on 16 vCPUs (AMD EPYC, Intel Xeon).", "rev-vdW-DF2 single point on a slab in our DFT code, with a search for lower electronic states, 4 runs (98 to 107 atoms): 65 to 380 s each on 16 vCPUs (AMD EPYC, Intel Xeon).", "a search for a fragment's poses with the learned potential PET-MAD (93 atoms): 496 s on 16 vCPUs (AMD EPYC).", "a search for a fragment's poses among spectators with the learned potential PET-MAD (107 atoms): 1,156 s on 16 vCPUs (Intel Xeon).", "r²SCAN+rVV10 single point on a slab in our DFT code, with a search for lower electronic states, 2 runs (98 to 107 atoms): 108 to 112 s each on 16 vCPUs (AMD EPYC).", "optB88-vdW single point on a slab in our DFT code, with a search for lower electronic states, 2 runs (98 to 107 atoms): 32 to 55 s each on 16 vCPUs (AMD EPYC).", "RPBE single point on a slab in our DFT code, with a search for lower electronic states, 2 runs (98 to 107 atoms): 24 to 38 s each on 16 vCPUs (AMD EPYC).", "rev-vdW-DF2 force constants of an adsorbate by finite differences in our DFT code, 2 runs (107 atoms): 1,279 to 1,559 s each on 16 vCPUs (Intel Xeon)."]}